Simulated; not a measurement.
{"formula": "CuRhVS4", "space_group": "Imma", "property": "Bader charges", "method": {"name": "r²SCAN, with Bader's analysis of the density", "program": "our DFT code", "known_error": "In our tests on over 100 crystals, our DFT code's and VASP's mean charges of an element differed by 0.01 e in the median, and by about 0.3 e at most, in perchlorates, where our DFT code's match a calculation with all the electrons."}, "notes": ["Sites are numbered by element in the order of the structure's list, and are given only where an element's atoms differ by 0.05 e or more.", "A Bader charge is not an oxidation state: in a salt it's usually smaller, and in an alloy it also counts how the atoms share the space.", "Our own script averages the atoms' charges, and gives any maximum of the density on a bond between two like atoms of a non-metal or metalloid to those atoms.", "Electrons between the atoms, as in an electride, count as an atom's unless the density has a maximum there.", "The remaining notes are on the crystal's structure and ground state.", "Without a U, r²SCAN can turn an insulating sulfide or selenide with moments into a metal, as r²SCAN did GaV₄S₈ in our tests, though most such metals had no gap in HSE06 either.", "r²SCAN can give a metal moments that are too large, or that the real one lacks, and can choose the wrong order."], "values": {"mean_charges_e": {"Cu": 0.62, "Rh": 0.61, "V": 1.57, "S": -0.7}, "charges_of_unlike_sites_e": {"S1": -0.77, "S2": -0.63}, "mean_basin_volumes_Å3": {"Cu": 13.3, "Rh": 13.9, "V": 9.2, "S": 20.4}}, "structure": {"cell": {"a": 6.714, "b": 7.118, "c": 9.875}, "sites": [["Cu", "4e", 0, 0.25, 0.631], ["Rh", "4a", 0, 0, 0], ["V", "4c", 0.25, 0.25, 0.25], ["S", "8h", 0, 0.0113, 0.2414], ["S", "8i", 0.2353, 0.25, 0.0076]], "relaxed_in": "r²SCAN", "starting_structure": "a calculated one from the Alexandria database"}, "ground_state": {"method": "r²SCAN", "program": "our DFT code", "energy_above_hull_meV_per_atom": 11, "magnetic_order": "ferromagnetic"}, "run_times": {"this_property": ["Our DFT code, r²SCAN single point with Bader charges (14 atoms, 384 k-points, spin-polarised): 40 s on 16 vCPUs (AMD EPYC)."]}}